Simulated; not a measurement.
{"formula": "PtF4", "space_group": "P2_12_12_1", "property": "Bader charges", "method": {"name": "r²SCAN, with Bader's analysis of the density", "program": "our DFT code", "known_error": "In our tests on over 100 crystals, our DFT code's and VASP's mean charges of an element differed by 0.01 e in the median, and by about 0.3 e at most, in perchlorates, where our DFT code's match a calculation with all the electrons."}, "notes": ["Sites are numbered by element in the order of the structure's list, and are given only where an element's atoms differ by 0.05 e or more.", "A Bader charge is not an oxidation state: in a salt it's usually smaller, and in an alloy it also counts how the atoms share the space.", "Our own script averages the atoms' charges, and gives any maximum of the density on a bond between two like atoms of a non-metal or metalloid to those atoms.", "The values leave out spin–orbit coupling.", "The remaining notes are on the crystal's structure and ground state.", "In our tests on compounds of Rh, Ir, Pd, Pt or Au with oxygen or a halogen, the gap in r²SCAN was typically 30 to 50% narrower than HSE06's, which may itself be too wide.", "With spin–orbit coupling a gap in r²SCAN is usually too narrow, so it needn't be nearer the real one than the gap without."], "structure": {"cell": {"a": 5.485, "b": 4.946, "c": 9.224}, "sites": [["Pt", "4a", 0.117, 0.0922, 0.1295], ["F", "4a", 0.0897, 0.7679, 0.5302], ["F", "4a", 0.1147, 0.7772, 0.0162], ["F", "4a", 0.1717, 0.0695, 0.7628], ["F", "4a", 0.1475, 0.4316, 0.2574]], "relaxed_in": "r²SCAN", "starting_structure": "a calculated one from the Open Quantum Materials Database"}, "values": {"mean_charges_e": {"Pt": 2.05, "F": -0.51}, "charges_of_unlike_sites_e": {"F1": -0.56, "F2": -0.49, "F3": -0.48, "F4": -0.51}, "mean_basin_volumes_Å3": {"Pt": 12.4, "F": 12.5}}, "ground_state": {"method": "r²SCAN", "program": "our DFT code", "energy_above_hull_meV_per_atom": 49, "magnetic_order": "none"}, "notes_on_the_results": {"notes": ["The remaining notes are on the crystal's structure and ground state.", "The crystal lies 49 meV per atom above another structure of this formula, a measured one (COD 4030430) in space group Fdd2."]}, "run_times": {"this_property": ["Our DFT code, r²SCAN single point with Bader charges (20 atoms, 150 k-points): 37 s on 4 vCPUs (AMD EPYC)."]}}